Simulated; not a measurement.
{"formula": "Ni15RhZn4", "space_group": "P4/mmm", "property": "orbital make-up of the electronic states", "method": {"name": "r²SCAN, with Löwdin's projections of the states", "program": "our DFT code", "known_error": "In our tests on 61 crystals, our DFT code and VASP agreed within 0.05 eV on a centre and 1 point on a share nine times in ten, but another choice of orbitals often changes a share by 10 to 60% of itself, and typically moves a centre by 0.1 eV, or by 0.3 for an early metal's d and 0.7 for a metal's p."}, "notes": ["Our DFT code projects the states on free atoms' orbitals, made orthogonal by Löwdin's method, and our own script averages over energy, so counts and shares are approximate.", "A shell's centre is the mean energy of the middle 80% of its filled states, over all its element's atoms, and its marks are the means around their 10% and 90% points. Its count includes its share of the bonds, so a formally empty shell has one too.", "In our tests against measurement (in arXiv:1505.05245 and arXiv:2007.11150), r²SCAN put the d states of Zn and Cd 1.6 to 3.2 eV too high.", "Energies are from the Fermi level, and states are counted down to −12 eV, or −17 for Zn 3d. A shell may have gaps between its marks, so its centre is a mean and needn't be a level. Weight in a distant band can pull a mark far out, and the centre too.", "Densities of states are of both spins, and are converged to about 5%, except beside narrow peaks and in dips. Those at the Fermi level are averaged over about 0.1 eV, so beside a steep edge they take in its tail.", "The rest of the states lies in shells that aren't named, such as most elements' outer s, or in no orbital, as between the atoms. Most metals' empty p shells aren't projected on, so their neighbours' counts and shares take in part of that weight.", "The remaining notes are on the crystal's structure and ground state.", "r²SCAN can give a metal moments that are too large, or that the real one lacks, and can choose the wrong order."], "caution": "The crystal's structure or ground state is in some doubt; see the notes after the results.", "structure": {"cell": {"a": 3.553, "c": 17.589}, "sites": [["Ni", "1a", 0, 0, 0], ["Ni", "2e", 0, 0.5, 0.5], ["Ni", "2g", 0, 0, 0.2012], ["Ni", "2g", 0, 0, 0.4005], ["Ni", "4i", 0, 0.5, 0.1016], ["Ni", "4i", 0, 0.5, 0.3011], ["Rh", "1c", 0.5, 0.5, 0], ["Zn", "2h", 0.5, 0.5, 0.2027], ["Zn", "2h", 0.5, 0.5, 0.4007]], "relaxed_in": "r²SCAN", "starting_structure": "a calculated one from the Alexandria database"}, "values": {"filled_shells": {"Ni 3d": {"electrons_per_atom": 8.9, "centre_eV": -1.98, "lower_mark_eV": -3.9, "upper_mark_eV": -0.6}, "Rh 4d": {"electrons_per_atom": 8.4, "centre_eV": -3.32, "lower_mark_eV": -5.3, "upper_mark_eV": -0.7}, "Zn 3d": {"electrons_per_atom": 10.0, "centre_eV": -7.31, "lower_mark_eV": -7.5, "upper_mark_eV": -6.6}}, "states_at_the_fermi_level_per_eV_per_atom": 0.69, "mean_states_per_eV_per_atom_in_ranges_from_the_fermi_level": {"−1.5 to 0 eV": 1.91, "−0.3 to 0 eV": 0.71, "0 to 0.3 eV": 0.8, "0 to 1.5 eV": 0.52}, "shares_at_the_fermi_level_percent": {"Ni 3d": 77, "Rh 4d": 7, "Zn 3d": 1, "the rest": 16}, "states_at_the_fermi_level_per_eV_per_atom_of_its_element": {"Ni 3d": 0.71, "Rh 4d": 0.91, "Zn 3d": 0.019}}, "ground_state": {"method": "r²SCAN", "program": "our DFT code", "energy_above_hull_meV_per_atom": 37, "magnetic_order": "ferromagnetic"}, "notes_on_the_results": {"notes": ["Within 1.5 eV of the Fermi level the density of states, per eV and atom and averaged over about 0.1 eV, is highest (2.61) at −1.30 eV. Within 1.5 eV of the Fermi level it is lowest (0.27) at +1.35 eV.", "The remaining notes are on the crystal's structure and ground state.", "The ground state leaves out spin–orbit coupling, which is strong on Rh, and can change or remove the moments, and with them the order and any gap."]}, "run_times": {"this_property": ["Our DFT code, r²SCAN single point with density of states (20 atoms, 300 k-points, 1,444-point k-mesh for the density of states, spin-polarised): 2.6 min on 16 vCPUs (Intel Xeon)."]}}